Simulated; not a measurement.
{"material": "amorphous Ge₂₈Se₅₅Te₁₇", "family": "selector and phase-change alloys", "design": {"base": "Se", "second": "Te", "second_percent": 17, "third": "Ge", "third_percent": 28, "fourth": null, "fourth_percent": 0}, "nominal_atomic_percent": {"Ge": 28.0, "Se": 55.0, "Te": 17.0}, "method": "One cell of this glass, which learned potentials quenched from the melt and DFT then relaxed. One cell's values scatter about the glass's. The melts were cooled under a load, which was chosen to bring six trial glasses near their measured densities. So fast a quench leaves more disorder than a real glass has, and the composition may really crystallise or unmix. VASP then calculated the cells in r²SCAN+rVV10 at one k-point, without spin. A learned potential proposes how the ions follow a strain or a field, and directions in which it slides are pinned. That can leave one cell's modulus a fifth too high. The moduli are Voigt's averages, an upper bound. Neighbours are counted within 0.4 Å of the sum of their covalent radii but not across four-membered rings, and their means are over the atoms. The mean bond length averages each kind of bond's median. The formation energy is from the elements' crystals and molecules, with no correction. The electrons' responses are plain r²SCAN's. The spectrum is of independent electrons on a finer mesh, with the empty bands raised by HSE06's shift. Tauc's line is fitted where α is 100,000 to 400,000 per cm. The index is at 1550 nm, from that spectrum alone. The index leaves out the defects' absorption, below the Tauc gap or under 0.25 eV in r²SCAN. A nearly gapless cell's index can be a fifth from the others'.", "check_against_measurements": {"summary": "Against measurements on chalcogenide films and glasses, this method's mean error, and its root-mean-square error in a change, were: density 3% low and 4% (32 cases, and 1 with no value); Young's modulus 14% low and 20% (32 cases); index 7% high and 11% (18 cases); dielectric constant κ 4% high and 24% (8 cases, and 2 with no value); Tauc gap 22% low and 29% (27 cases). Over amorphous materials of all sorts, they were 1% high and 2% for 50 bond lengths, and 1% high and 13% for 53 coordination numbers. Between like materials the Tauc gap did no better than predicting no change. There were too few cases to judge dielectric constant κ. No formation energy or thermal conductivity was compared.", "properties": {"density": {"bar": "met", "least_change_taken_as_resolved": "10%"}, "Young's modulus": {"bar": "missed, with an error in a change of 20%, against a bar of 13% and 44% for predicting no change", "least_change_taken_as_resolved": "22%"}, "refractive index": {"bar": "missed, with an error in a change of 11%, against a bar of 3.5% and 22% for predicting no change", "least_change_taken_as_resolved": "13%"}, "mean bond length": {"bar": "missed, with an error in a change of 2.7% among films, against a bar of 2% and 22% for predicting no change", "least_change_taken_as_resolved": "4%"}, "mean coordination number": {"bar": "missed, with an error in a change of 13% (15% among films), against a bar of 10% and 69% for predicting no change", "least_change_taken_as_resolved": "17%"}}, "failed": {"Tauc gap, between like materials": "an error in a change of 29%, against a bar of 9% and 24% for predicting no change"}}, "atoms_in_the_cell": {"Ge": 28, "Se": 55, "Te": 17}, "density_g_per_cm3": 4.596, "youngs_modulus_gpa": 20.054, "mean_coordination": 2.56, "mean_bond_length_angstrom": 2.447, "formation_energy_ev_per_atom": -0.117, "static_dielectric_constant": 11.843, "refractive_index": 2.855, "tauc_gap_ev": 1.188, "bulk_modulus_gpa": 15.377, "shear_modulus_gpa": 7.817, "electronic_dielectric_constant": 7.695, "hse06_gap_between_levels_at_gamma_ev": 1.332, "failures": [], "structure_from_the_learned_potential": {"cubic_cell_side_angstrom": 14.589, "positions_angstrom": {"Ge": [[13.035, 0.365, 3.96], [9.399, 12.147, 12.167], [9.506, 6.997, 3.851], [1.102, 2.947, 5.104], [12.336, 3.658, 13.593], [6.764, 7.997, 9.056], [7.315, 10.471, 14.24], [6.348, 9.362, 2.62], [3.884, 0.653, 5.655], [2.244, 7.526, 9.767], [7.354, 3.363, 5.58], [7.118, 5.029, 11.126], [13.221, 0.791, 11.877], [12.186, 5.392, 5.813], [8.595, 11.362, 8.599], [6.132, 12.883, 2.193], [6.494, 6.084, 3.703], [9.943, 0.08, 10.135], [2.738, 14.485, 12.701], [2.894, 10.63, 13.366], [6.543, 0.045, 8.141], [10.786, 2.304, 4.742], [0.616, 8.298, 12.907], [5.309, 2.813, 13.428], [0.027, 10.515, 5.198], [3.053, 14.471, 8.99], [11.981, 8.908, 5.332], [8.681, 4.319, 13.572]], "Se": [[4.75, 7.651, 3.505], [14.474, 3.907, 0.043], [11.623, 7.32, 7.084], [8.715, 1.076, 8.382], [10.651, 4.738, 0.255], [8.726, 14.441, 12.145], [0.496, 0.625, 5.119], [8.122, 6.564, 1.98], [11.211, 0.066, 5.435], [12.959, 7.972, 13.651], [13.988, 8.471, 4.146], [8.738, 3.28, 11.428], [2.939, 2.631, 6.635], [5.087, 0.572, 12.767], [4.913, 4.309, 11.604], [0.909, 10.304, 11.723], [3.496, 5.717, 8.877], [10.509, 12.193, 9.93], [5.573, 3.968, 3.917], [4.692, 11.285, 3.176], [8.927, 9.011, 8.842], [11.503, 5.734, 3.563], [3.231, 0.301, 3.362], [12.481, 2.477, 3.063], [2.051, 3.266, 2.913], [5.645, 8.105, 11.172], [9.248, 12.056, 6.488], [7.464, 5.714, 8.884], [7.151, 3.092, 0.329], [9.436, 9.775, 0.54], [12.824, 4.516, 11.395], [10.116, 9.274, 3.95], [5.625, 9.007, 0.205], [4.879, 1.428, 9.182], [3.392, 13.28, 6.926], [3.297, 3.085, 0.024], [8.193, 12.587, 3.313], [3.615, 9.268, 10.793], [11.878, 1.417, 9.931], [12.523, 11.041, 6.23], [6.654, 12.738, 14.482], [11.075, 3.554, 6.769], [5.343, 0.575, 2.362], [7.781, 6.423, 12.922], [14.039, 5.809, 1.489], [7.973, 6.441, 5.574], [13.536, 13.036, 11.829], [1.98, 8.703, 0.203], [0.613, 8.363, 8.219], [8.781, 2.765, 3.665], [13.229, 13.019, 2.559], [3.07, 12.965, 10.839], [1.118, 6.409, 11.505], [11.824, 1.343, 13.709], [7.758, 10.474, 11.902]], "Te": [[1.841, 10.314, 7.071], [10.886, 11.661, 14.232], [4.085, 6.58, 6.523], [6.998, 11.39, 5.237], [2.059, 13.004, 0.078], [5.146, 8.989, 7.271], [10.93, 6.041, 10.775], [0.572, 0.72, 8.733], [6.341, 12.334, 9.385], [3.245, 5.684, 0.075], [1.802, 5.794, 2.503], [0.888, 12.148, 3.316], [11.958, 8.543, 11.39], [14.153, 12.89, 9.296], [0.199, 5.173, 6.099], [6.48, 0.55, 5.556], [1.005, 1.977, 12.331]]}}, "structure_relaxed_by_dft": {"cubic_cell_side_angstrom": 14.562, "positions_angstrom": {"Ge": [[13.103, 0.42, 3.936], [9.38, 12.05, 12.102], [9.501, 6.966, 3.887], [1.114, 2.987, 5.179], [12.275, 3.572, 13.651], [6.748, 7.974, 8.953], [7.245, 10.37, 14.164], [6.329, 9.284, 2.601], [3.917, 0.69, 5.621], [2.237, 7.516, 9.748], [7.419, 3.356, 5.635], [7.057, 5.036, 11.078], [13.123, 0.755, 11.93], [12.156, 5.398, 5.912], [8.609, 11.32, 8.497], [6.033, 12.785, 2.129], [6.475, 6.018, 3.722], [9.974, 0.02, 10.075], [2.743, 14.465, 12.683], [2.986, 10.572, 13.388], [6.588, 0.036, 8.084], [10.821, 2.337, 4.761], [0.573, 8.327, 12.825], [5.274, 2.863, 13.442], [0.035, 10.494, 5.252], [3.117, 0.007, 9.002], [11.928, 8.912, 5.365], [8.648, 4.326, 13.542]], "Se": [[4.703, 7.552, 3.487], [14.401, 3.783, 0.171], [11.512, 7.332, 7.13], [8.784, 1.001, 8.278], [10.604, 4.726, 0.29], [8.691, 14.335, 12.039], [0.558, 0.649, 5.182], [8.123, 6.52, 2.011], [11.242, 0.07, 5.363], [12.815, 8.18, 13.364], [13.951, 8.442, 4.214], [8.62, 3.222, 11.42], [3.037, 2.7, 6.624], [5.07, 0.615, 12.771], [4.837, 4.382, 11.646], [1.014, 10.301, 11.617], [3.506, 5.739, 8.835], [10.532, 12.129, 9.87], [5.594, 3.896, 3.987], [4.623, 11.208, 3.182], [8.923, 8.991, 8.819], [11.548, 5.755, 3.642], [3.207, 0.369, 3.334], [12.56, 2.591, 3.128], [2.068, 3.366, 2.981], [5.656, 8.061, 11.065], [9.244, 11.989, 6.376], [7.443, 5.665, 8.825], [7.114, 3.16, 0.372], [9.383, 9.727, 0.482], [12.94, 4.388, 11.502], [10.101, 9.252, 3.923], [5.59, 8.861, 0.182], [5.012, 1.481, 9.178], [3.412, 13.316, 6.963], [3.278, 3.115, 0.098], [8.113, 12.481, 3.201], [3.556, 9.249, 10.816], [11.796, 1.51, 10.015], [12.495, 11.048, 6.249], [6.486, 12.614, 14.372], [11.021, 3.552, 6.833], [5.301, 0.519, 2.282], [7.813, 6.436, 12.835], [13.928, 5.845, 1.363], [7.93, 6.472, 5.594], [13.469, 12.988, 11.769], [1.87, 8.711, 0.224], [0.583, 8.339, 8.209], [8.825, 2.799, 3.672], [13.332, 13.041, 2.547], [3.082, 12.993, 10.783], [1.16, 6.394, 11.515], [11.747, 1.258, 13.801], [7.737, 10.364, 11.828]], "Te": [[1.842, 10.303, 7.121], [10.724, 11.741, 14.298], [4.024, 6.639, 6.451], [6.948, 11.295, 5.188], [2.081, 12.959, 0.085], [5.068, 9.052, 7.259], [11.005, 5.779, 10.647], [0.671, 0.944, 8.806], [6.338, 12.267, 9.263], [3.093, 5.716, 0.046], [1.664, 5.86, 2.5], [0.953, 12.099, 3.405], [12.155, 8.291, 10.93], [14.145, 13.087, 9.217], [0.178, 5.158, 6.307], [6.527, 0.539, 5.49], [0.944, 1.93, 12.431]]}}, "run_times": ["melt and quench on a learned NEP in LAMMPS, and an anneal on PET-MAD-S 1.6, 6 runs (100 atoms): 861 to 904 s each on 4 vCPUs (AMD EPYC).", "r²SCAN+rVV10 relaxation in VASP, 6 runs (100 atoms): 657 to 1,911 s each on 16 vCPUs (AMD EPYC).", "r²SCAN response to a field in VASP, 4 runs (100 atoms): 1,183 to 3,180 s each on 16 vCPUs (AMD EPYC, Intel Xeon).", "r²SCAN+rVV10 force constants in VASP, 4 runs (100 atoms): 715 to 1,008 s each on 16 vCPUs (AMD EPYC, Intel Xeon).", "r²SCAN+rVV10 elastic constants in VASP, 6 runs (100 atoms): 695 to 1,148 s each on 16 vCPUs (AMD EPYC, Intel Xeon).", "HSE06 levels in VASP, 4 runs (100 atoms): 151 to 317 s each on 16 vCPUs (AMD EPYC, Intel Xeon).", "r²SCAN optical spectrum in VASP, 4 runs (100 atoms): 425 to 828 s each on 16 vCPUs (AMD EPYC, Intel Xeon)."]}